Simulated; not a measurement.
{"formula": "ZnCr2O4", "space_group": "Fd-3m", "property": "a magnetic insulator's quasiparticle gap, and each spin's band edges", "method": {"name": "spin-polarised G₀W₀, starting from the crystal as relaxed in r²SCAN+U (U = 1 eV on Cr)", "program": "VASP 6.6.1", "settings": {"start": "r²SCAN+U"}, "as_run": ["G₀W₀ from r²SCAN+U, by VASP, on its structure and magnetic order from r²SCAN+U, with the screening's full dependence on frequency and without spin–orbit coupling or phonons. The start has a U of 1 eV on Cr, on which the result depends. G₀W₀'s self-energy takes that term's place.", "The shifts are those of like states in PBEsol+U, at the edges' k-points and others near them in energy. They are found in a fixed potential, so any reordering of the d orbitals is left out."], "by_quantity": ["band gap, least direct gap: G₀W₀ from r²SCAN+U", "band gap: G₀W₀ from r²SCAN+U with spin–orbit coupling"], "spin_orbit_shift_from": {"band gap": "PBEsol+U"}, "in_general": "One step of many-body perturbation theory corrects each spin's band edges, in the ground state's magnetic order. Multiplets and phonons are left out, as is spin–orbit coupling unless named. Against 15 magnets' measured, mostly optical gaps, G₀W₀ from r²SCAN missed by 0.35 eV on average. From HSE06 it was near for Mn²⁺, and otherwise 0.8–1.8 eV too wide. In one more, nearly gapless in r²SCAN, both were far too narrow. VASP calculates every self-energy. Our own scripts extrapolate its results in mesh and basis, carry the basis's effect from state to state by a fit, interpolate between k-points, and add spin–orbit shifts from r²SCAN+U, or else PBEsol+U.", "caveats": ["In tests on several magnets, a second GW code with other pseudopotentials gave gaps up to 0.6 eV wider or narrower, which the stated numerical error doesn't cover."]}, "notes": ["G₀W₀ from r²SCAN+U, by VASP, on its structure and magnetic order from r²SCAN+U, with the screening's full dependence on frequency and without spin–orbit coupling or phonons. The start has a U of 1 eV on Cr, on which the result depends. G₀W₀'s self-energy takes that term's place."], "caution": "Some of these results are doubtful; see the notes after them.", "values": {"band_gap_by_G₀W₀_from_r²SCAN+U_in_eV": 4.27, "least_direct_gap_within_one_spin_by_G₀W₀_from_r²SCAN+U_in_eV": 4.27, "splitting_of_the_conduction_edge_between_the_spins_by_G₀W₀_from_r²SCAN+U_in_eV": 0, "splitting_of_the_valence_edge_between_the_spins_by_G₀W₀_from_r²SCAN+U_in_eV": 0, "edges_in_opposite_spins_by_G₀W₀_from_r²SCAN+U": false, "band_gap_of_the_r²SCAN+U_run_from_which_G₀W₀_starts_in_eV": 3.12, "margin_from_the_conduction_edge_up_to_the_lowest_empty_d_level_by_G₀W₀_from_r²SCAN+U_in_eV": 0, "band_gap_by_G₀W₀_from_r²SCAN+U_with_spin–orbit_coupling_in_eV": 4.27, "splitting_of_the_conduction_edge_between_the_spins_by_G₀W₀_from_r²SCAN+U_with_spin–orbit_coupling_in_eV": 0, "margin_from_the_conduction_edge_up_to_the_lowest_empty_d_level_by_G₀W₀_from_r²SCAN+U_with_spin–orbit_coupling_in_eV": 0}, "structure": {"origin_choice": 2, "cell": {"a": 8.33}, "sites": [["Zn", "8a", 0.125, 0.125, 0.125], ["Cr", "16d", 0.5, 0.5, 0.5], ["O", "32e", 0.2611, 0.2611, 0.2611]], "relaxed_in": "r²SCAN+U (U = 1 eV on Cr)", "starting_structure": "a measured one from the Crystallography Open Database"}, "notes_on_the_results": {"notes": ["Band gap by G₀W₀: 4.27 eV, direct. That is in the zone of the magnetic cell, which is twice as large as the crystal's primitive cell and folds its bands.", "By their charge within the atoms' spheres, the states at the top are 66% Cr d and 24% O p, and those at the bottom 63% Cr d. In these runs r²SCAN+U's own gap is 3.12 eV. The electrons' permittivity ε∞, in the RPA on r²SCAN+U's orbitals, is 4.6 on the finest mesh, and 5.0 on the one before. The quasiparticles' weights Z are 0.73 at the top and 0.75 at the bottom.", "Convergence: meshes of 2 and 8 k-points, with the screening and the empty bands cut off at 100 eV, put the two edge states 4.44 eV apart. Extrapolating the mesh changes that by +0.01 eV, and extrapolating the basis by −0.18 eV. These steps are numerical, and only their sum is G₀W₀'s gap. The basis's effect was found on a coarse mesh, in the chemical cell with parallel spins, with cutoffs of up to 380 eV, and carried to these states by a fit on their orbitals. The gap's numerical error is about ±0.17 eV, mostly from the basis.", "With spin–orbit coupling and the spins along c, the gap is 4.27 eV. The shifts are those of like states in PBEsol+U, at the edges' k-points and others near them in energy. They are found in a fixed potential, so any reordering of the d orbitals is left out. Self-consistent r²SCAN+U was tried first, but didn't finish, or didn't reach this state or find its like levels."], "on_the_method": {"caveats": ["Its least direct gap is in the zone of its magnetic cell, which is larger than the crystal's primitive cell and folds its bands, so an indirect gap can appear direct.", "The gap's numerical error is about ±0.17 eV, mostly from the basis."], "uncertainty_of_the_calculation": {"band gap": "0.17 eV"}}}, "run_times": {"this_calculation": ["VASP, G₀W₀@r²SCAN+U quasiparticle energies with their ground state, 2 runs (100 eV screening cutoff, spin-polarised): 2.1 min (14 atoms, 4 k-points, 400 bands) and 6.6 min (28 atoms, 2 k-points, 800 bands) on 16 vCPUs (Intel Xeon).", "VASP, G₀W₀@r²SCAN+U quasiparticle energies with their ground state, 3 runs (spin-polarised): from 11 min (14 atoms, 4 k-points, 1,440 bands, 260 eV screening cutoff) to 51 min (28 atoms, 2×2×2 k-mesh, 800 bands, 100 eV screening cutoff) on 32 vCPUs (AMD EPYC), summing to 1.8 h.", "VASP, r²SCAN+U band energies with and without spin–orbit coupling, including their ground state, with its SCF unconverged (28 atoms, 2 k-points, spin-polarised): 44 min on 16 vCPUs (AMD EPYC).", "VASP, PBEsol+U band energies with and without spin–orbit coupling, including ground states in r²SCAN+U and PBEsol+U (28 atoms, 2 k-points, spin-polarised): 14 min on 16 vCPUs (Intel Xeon).", "Together these used 76 vCPU-hours."]}}